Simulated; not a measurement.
{"formula": "RaSrTa2O7", "space_group": "Immm", "property": "spin–orbit splittings at the band edges", "method": {"name": "r²SCAN with spin–orbit coupling", "program": "dft", "known_error": "In our tests on 11 semiconductors with no atom heavier than tellurium, r²SCAN's split-off energies were typically 5% under the measured ones (in Carrier and Wei, arXiv:cond-mat/0403409), while its gaps are usually too narrow, and its spin splittings have had only one test against measurement (Sakano et al., arXiv:1205.3005)."}, "notes": ["The bands, and so the gap, were made self-consistent with spin–orbit coupling, with no atom moved.", "The crystal has an inversion, which with time reversal keeps every level twofold, so no band's spins are split.", "Coordinates of k are in the reciprocal axes of the conventional cell.", "The remaining notes are on the crystal's structure and ground state.", "Nearly all the compounds of Ra from which the hull is built are copies of like elements' compounds, so a missing competing phase is likelier than usual.", "The gap in r²SCAN is typically 20 to 30% too narrow, by our tests."], "structure": {"cell": {"a": 3.999, "b": 7.877, "c": 20.701}, "sites": [["Ra", "4i", 0, 0, 0.2364], ["Sr", "2a", 0, 0, 0], ["Sr", "2d", 0.5, 0, 0.5], ["Ta", "8l", 0, 0.2513, 0.3995], ["O", "4h", 0, 0.2159, 0.5], ["O", "4i", 0, 0, 0.3924], ["O", "4j", 0.5, 0, 0.0791], ["O", "8l", 0, 0.2464, 0.0905], ["O", "8l", 0, 0.2913, 0.3108]], "relaxed_in": "r²SCAN", "starting_structure": "a guess, made by putting other elements into another crystal's structure, with its cell estimated from like compounds, by learned potentials and a fit to DFT's volumes"}, "values": {"r²SCAN_gap_without_the_coupling_eV": 2.74, "r²SCAN_gap_with_the_coupling_eV": 2.72, "valence_top_at": "near k = (0.5, 0, 0)", "conduction_bottom_at": "Γ", "valence_spin_splitting_meV": 0, "valence_spin_splitting_coefficient_α_eV_Å": 0, "conduction_spin_splitting_meV": 0, "conduction_spin_splitting_coefficient_α_eV_Å": 0}, "ground_state": {"method": "r²SCAN", "program": "dft", "energy_above_hull_meV_per_atom": 0, "magnetic_order": "none"}, "notes_on_the_results": {"notes": ["Without the coupling, neither edge is a threefold level that lies clear of the other bands, so no split-off energy is given."]}, "run_times": {"this_property": ["r²SCAN+SOC single point with band energies (22 atoms, 36 k-points, with a search for the band edges over many further k-points): 15 min on 16 vCPUs (Intel Xeon)."]}}